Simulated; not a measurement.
{"material": "amorphous ZrO₂", "defect": "interstitial Ag", "method": "These results are calculated by density functional theory, in the hybrid HSE06 unless a key names another functional. The film is modelled by 6 periodic cells, with no surface, which were chosen from 12 for a low energy and a wide gap. First the learned potential PET-MAD-S 1.6 quenched them from the melt at about 70 K/ps, with springs to keep hot anions from pairing. r²SCAN then aged each by keeping whichever of over 100 local disturbances lowered it, and r²SCAN+rVV10 relaxed it to zero stress. Plain r²SCAN then relaxed its atoms once more. Each site is a random hollow of a cell. The film only relaxes about the defect, and isn't melted or annealed with it, so an impurity that was there during growth may be bonded otherwise. The search can move the defect by a bond or more, and to another place at each charge. Our plane-wave PAW DFT code relaxed each charge at fixed volume and spin, first in r²SCAN (500 eV) from distorted starts and from the neighbouring charges' structures, and then in HSE06 (450 eV) from the best of those, and at some sites also from the bond that two holes make in the cell with nothing added, at Γ. Spin–orbit coupling and zero-point motion are left out. Charged cells have Kumagai and Oba's correction, and vertical levels that of Gake et al., both in our own code, with the film's dielectric constants from perturbation theory in r²SCAN, at Γ in one to three of its cells. A carrier that is trapped away from the defect gets a point charge of its own, even in a neutral cell. Where such a neutral has one pair and no spin, the defect's point charge is shifted by the dipole of the ions' moves. With a distant carrier the correction is rough, and can be off by more than the error stated below.", "known_error": "In our tests, mostly on vacancies, H and main-group guests in oxides and nitrides, a site's thermodynamic level in HSE06 moved by 0.05 eV in VASP at the same structures (root mean square), by 0.2 in a cell four times as large, and by 0.2 with 60% more starts, which moved a mean of six sites by 0.1. Most hardly moved, and a few by 1 eV or more. Those starts moved HSE06's vertical levels by 0.4 eV, and formation energies in both HSE06 and r²SCAN by 0.2, apart from two sites in Si₃N₄. Where we compared them, HSE06's gaps of such cells lay from about 1.5 eV under measured ones (SiO₂ and AlN) to about 1 over (Nb₂O₅), so whether a level near an edge is in a real film's gap isn't settled.", "check_against_measurements": "In HSE06, eleven vertical levels in amorphous oxides were 0.9 eV from measured absorption, photoemission and detrapping energies (root mean square), which misses our bar of 0.6, though an absorption also has the attraction that these leave out. The error in a change was 1.2 eV, against 2.1 for predicting none. HSE06's thermodynamic levels in two silicate glasses failed against redox potentials in melts: under 80% of pairs were in order, and changes were worse than predicting none. A melt compensates each charge and these cells don't, and the errors follow the defect's charge, by about 1 eV for each unit.", "definitions": "A level is the Fermi level at which two relaxed charges are equal in energy, whatever barrier lies between them. A vertical level keeps the atoms of its first charge, and has no attraction between electron and hole. Each method's edges are its own highest filled and lowest empty levels of the same cell with nothing added. They can be tail states, and they and the film's own traps can lie on the miscoordinated atoms that a fast quench leaves. U is the level at which a charge gains an electron less that at which it loses one. It is given only at sites where every carrier is on or beside the defect, and the spin on the Ag changes in both steps with no bond between anions made or broken, so its mean needn't be the difference of the mean levels. A carrier counts as spread if under about half of it lies in a sphere of 15 atoms' volume. So small a cell can't hold a shallow, hydrogen-like state. A state with no unpaired electron is spin-restricted. Each method has its own state of each charge, which is the lowest that it found before any correction, except that one with a spread carrier has to be 0.7 eV lower to count, and one with a carrier trapped elsewhere 0.5 eV. Charges that weren't tried can be lower, as the film itself can trap further carriers. A bond is any contact within 0.45 Å of the covalent radii's sum that no third atom bridges at over 80°. But two cations, or two anions, that have two N or O neighbours in common count as bonded only if they share a filled orbital near the gap. Formation energies have the Fermi level at the method's own valence edge, and exchange atoms with fcc Ag. They leave out what the glass itself gained, where undoing the defect shows a gain. If the Ag held all the change, its formal valence would be the charge. An atom's spin or share is that in its Voronoi cell. Where a state lists contacts between the film's cations, two that have an N or O neighbour in common appear only if they share a filled orbital near the gap. A real bond can be missing from that list.", "charges_tried": ["+3", "+2", "+1", "0", "−1"], "site": "4 of 6", "place_angstrom": [10.62, 9.13, 0.88], "the_host_cells_atoms_by_number_of_bonds_in_r2scan": {"O": {"2": 1, "3": 39, "4": 31, "5": 1}, "Zr": {"5": 1, "6": 10, "7": 18, "8": 6, "9": 1}}, "structure_before_relaxing_made_from_the_r2scan_host": {"lattice_angstrom": [[11.041, -0.107, 0.122], [-0.105, 10.782, 0.028], [0.122, 0.026, 10.953]], "positions_angstrom": {"O1": [5.51, 8.08, 8.32], "O2": [8.86, 9.59, 6.84], "O3": [7.61, 2.28, 3.08], "O4": [1.16, 2.98, 8.62], "O5": [11.15, 0.5, 3.02], "O6": [10.38, 8.75, 3.16], "O7": [1.52, 3.02, 2.98], "O8": [6.47, 6.99, 5.69], "O9": [3.62, 4.67, 4.07], "O10": [1.68, 5.75, 6.64], "O11": [10.13, 2.62, 3.97], "O12": [0.01, 10.02, 5.31], "O13": [8.97, 2.96, 6.81], "O14": [3.44, 6.19, 1.74], "O15": [5.95, 10.81, 1.0], "O16": [10.96, 1.45, 0.61], "O17": [1.36, 7.7, 2.43], "O18": [6.65, 10.37, 7.87], "O19": [3.98, 9.47, 10.57], "O20": [6.3, 4.5, 7.44], "O21": [0.98, 7.93, 10.6], "O22": [0.72, 5.46, 1.34], "O23": [4.55, 5.43, 10.55], "O24": [4.47, 9.23, 6.11], "O25": [5.47, 8.26, 1.84], "O26": [9.02, 11.32, 9.09], "O27": [6.74, 1.75, 6.03], "O28": [7.2, 5.17, 1.77], "O29": [3.93, 6.95, 5.13], "O30": [5.68, 6.32, 3.46], "O31": [2.52, 0.99, 10.52], "O32": [7.64, -1.32, 10.39], "O33": [5.76, 2.84, 0.75], "O34": [9.82, 8.29, 8.94], "O35": [1.56, 7.88, 5.03], "O36": [2.75, 9.08, 8.3], "O37": [1.91, 10.08, 1.52], "O38": [4.08, 3.5, 6.29], "O39": [7.22, 4.72, 9.86], "O40": [0.88, 5.55, 4.19], "O41": [8.94, 8.22, 0.98], "O42": [7.56, 8.13, 3.37], "O43": [6.88, 9.59, 5.28], "O44": [6.84, 4.45, 4.73], "O45": [9.06, 0.79, 5.12], "O46": [0.67, 7.89, 7.31], "O47": [8.34, 10.53, 2.71], "O48": [5.5, -0.41, 3.36], "O49": [9.83, 6.15, 10.54], "O50": [5.21, 0.97, 9.47], "O51": [3.99, 3.34, 8.91], "O52": [4.86, 1.91, 4.15], "O53": [9.47, 3.35, 9.7], "O54": [9.57, 6.08, 2.7], "O55": [1.84, 5.56, 9.3], "O56": [7.26, 2.23, 8.6], "O57": [9.19, 7.46, 5.36], "O58": [6.47, 7.07, 10.67], "O59": [8.13, 1.59, 0.54], "O60": [2.18, 0.72, 4.27], "O61": [10.13, 5.5, 7.65], "O62": [3.83, 1.21, 1.72], "O63": [4.37, 0.84, 7.04], "O64": [9.39, 4.86, 4.84], "O65": [3.43, 8.74, 3.34], "O66": [2.5, 3.34, 0.59], "O67": [1.54, 2.87, 5.88], "O68": [10.7, 0.94, 7.19], "O69": [9.55, 3.51, 1.63], "O70": [7.68, 6.7, 8.24], "O71": [0.52, 10.59, 9.18], "O72": [4.08, 5.98, 7.49], "Zr73": [10.72, 9.62, 7.65], "Zr74": [2.8, 7.58, 6.77], "Zr75": [7.3, 9.25, 1.59], "Zr76": [3.0, 2.78, 4.47], "Zr77": [8.45, 4.33, 8.25], "Zr78": [0.15, 6.69, 9.0], "Zr79": [5.44, 2.51, 7.7], "Zr80": [7.26, 0.61, 10.04], "Zr81": [8.38, 7.53, 10.12], "Zr82": [1.66, 1.44, 1.62], "Zr83": [7.89, 3.7, 0.48], "Zr84": [10.78, 4.38, 3.03], "Zr85": [10.85, 1.71, 9.5], "Zr86": [5.32, 11.05, 5.41], "Zr87": [4.04, 9.83, 1.67], "Zr88": [5.87, 1.57, 2.38], "Zr89": [5.1, 5.24, 5.52], "Zr90": [5.41, 8.26, 4.19], "Zr91": [10.85, 6.29, 5.84], "Zr92": [1.23, 9.45, 3.61], "Zr93": [1.96, 9.71, 10.28], "Zr94": [7.88, 6.15, 3.91], "Zr95": [2.4, 4.1, 7.58], "Zr96": [9.0, 9.47, 4.52], "Zr97": [2.4, 5.25, 0.23], "Zr98": [5.48, 6.19, 1.32], "Zr99": [2.59, 6.54, 3.58], "Zr100": [8.26, 3.01, 4.91], "Zr101": [0.26, 1.38, 5.06], "Zr102": [9.49, 1.45, 2.2], "Zr103": [7.15, 8.35, 7.05], "Zr104": [4.1, 2.28, 10.67], "Zr105": [10.69, 7.28, 1.55], "Zr106": [8.44, 0.9, 7.16], "Zr107": [4.62, 9.93, 8.41], "Zr108": [5.67, 6.0, 8.92], "Ag109": [10.62, 9.13, 0.88]}}, "gap_in_hse06_ev": 4.98, "gap_in_r2scan_ev": 3.82, "levels": [{"charges": "+3/+2", "above_valence_edge_in_hse06_ev": 1.75, "below_conduction_edge_in_hse06_ev": 3.23, "above_valence_edge_in_r2scan_ev": 0.6, "notes_on_hse06": ["Here a carrier lies mainly on the film's atoms beyond the defect's first neighbours at charge +3, in a trap that the film has anyway or that the defect made."]}, {"charges": "+2/+1", "above_valence_edge_in_hse06_ev": 0.5, "below_conduction_edge_in_hse06_ev": 4.48, "above_valence_edge_in_r2scan_ev": -0.06}, {"charges": "+1/0", "above_valence_edge_in_hse06_ev": 4.14, "below_conduction_edge_in_hse06_ev": 0.84, "above_valence_edge_in_r2scan_ev": 3.28}, {"charges": "0/−1", "above_valence_edge_in_hse06_ev": 3.79, "below_conduction_edge_in_hse06_ev": 1.19, "above_valence_edge_in_r2scan_ev": 2.93}, {"charges": "+3/+1", "above_valence_edge_in_hse06_ev": 1.12, "below_conduction_edge_in_hse06_ev": 3.85, "above_valence_edge_in_r2scan_ev": 0.27, "notes_on_hse06": ["Here a carrier lies mainly on the film's atoms beyond the defect's first neighbours at charge +3, in a trap that the film has anyway or that the defect made."]}, {"charges": "+1/−1", "above_valence_edge_in_hse06_ev": 3.96, "below_conduction_edge_in_hse06_ev": 1.02, "above_valence_edge_in_r2scan_ev": 3.1}], "vertical_levels": [{"from_charge": "+2", "to_charge": "+1", "above_valence_edge_in_hse06_ev": 1.91, "below_conduction_edge_in_hse06_ev": 3.07}, {"from_charge": "0", "to_charge": "+1", "above_valence_edge_in_hse06_ev": 2.92, "below_conduction_edge_in_hse06_ev": 2.05}, {"from_charge": "0", "to_charge": "−1", "above_valence_edge_in_hse06_ev": 4.78, "below_conduction_edge_in_hse06_ev": 0.2}, {"from_charge": "−1", "to_charge": "0", "above_valence_edge_in_hse06_ev": 2.79, "below_conduction_edge_in_hse06_ev": 2.19}], "u_by_charge_in_hse06_ev": {"+1": 3.64, "0": -0.35}, "states_in_hse06": [{"charge": "+3", "unpaired_electrons": 0, "carriers": "some trapped elsewhere in the film", "lowest_of_the_charges_tried_at_fermi_levels": "below 1.12 eV", "formation_energy_in_r2scan_ev": -1.1, "correction_included_in_hse06_ev": 1.41, "bonds_of_the_added_Ag": "O at 2.32, O at 2.34, O at 2.44, O at 2.53 Å", "new_bonds_between_anions": ["O6–O17 at 1.46 Å"], "trapped_pairs": [{"what": "two holes, in a new bond", "mainly_on": [{"atom": "O6", "from_the_added_atom_angstrom": 3.3, "bonds": "O at 1.46, Zr at 2.12, Zr at 2.18 Å"}, {"atom": "O17", "from_the_added_atom_angstrom": 4.0, "bonds": "O at 1.46, Zr at 2.10, Zr at 2.27, Zr at 2.30 Å"}]}], "other_minima": [{"uncorrected_energy_over_this_in_hse06_ev": 1.07, "unpaired_electrons": 2}, {"uncorrected_energy_over_this_in_hse06_ev": 1.4, "unpaired_electrons": 0, "carriers": "on or beside the defect"}, {"uncorrected_energy_over_this_in_hse06_ev": 1.47, "unpaired_electrons": 0, "carriers": "on or beside the defect"}], "unpaired_electrons_tried_in_either_method": [0, 2], "starts": {"HSE06": 4, "r²SCAN": 24}, "largest_force_ev_per_angstrom": 0.027, "relaxed_positions_of_atoms_that_moved_over_0.15_angstrom": {"O1": [5.37, 8.09, 8.38], "O3": [7.61, 2.12, 3.14], "O6": [10.94, 8.48, 2.84], "O14": [3.34, 6.32, 1.74], "O17": [1.08, 7.78, 2.46], "O24": [4.66, 9.24, 6.15], "O39": [7.35, 4.86, 9.88], "O41": [8.89, 8.06, 1.0], "O47": [8.54, 10.37, 2.69], "O57": [9.35, 7.49, 5.15], "O60": [2.21, 0.66, 4.43], "O70": [7.57, 6.85, 8.22], "Zr92": [1.45, 9.62, 3.74], "Zr103": [6.93, 8.44, 7.07], "Zr105": [10.62, 7.0, 1.28], "Ag109": [9.91, 9.95, 0.12]}}, {"charge": "+2", "unpaired_electrons": 1, "carriers": "on or beside the defect", "formation_energy_in_r2scan_ev": -0.5, "correction_included_in_hse06_ev": 0.84, "bonds_of_the_added_Ag": "O at 2.10, O at 2.12, O at 2.18, O at 2.52, O at 2.54, O at 2.54 Å", "atoms_with_most_spin": [{"atom": "Ag109", "spin": 0.41}, {"atom": "O34", "spin": 0.28, "from_the_added_atom_angstrom": 2.2, "bonds": "Zr at 2.11, Zr at 2.17, Ag at 2.18, Zr at 2.29 Å"}, {"atom": "O71", "spin": 0.14, "from_the_added_atom_angstrom": 2.1, "bonds": "Zr at 2.10, Zr at 2.12, Ag at 2.12, Zr at 2.25 Å"}, {"atom": "O41", "spin": 0.1, "from_the_added_atom_angstrom": 2.1, "bonds": "Zr at 2.10, Ag at 2.10, Zr at 2.12, Zr at 2.17 Å"}], "other_minima": [{"uncorrected_energy_over_this_in_hse06_ev": 0.13, "unpaired_electrons": 1}, {"uncorrected_energy_over_this_in_hse06_ev": 2.27, "unpaired_electrons": 1, "carriers": "some trapped elsewhere in the film"}], "unpaired_electrons_tried_in_either_method": [1], "starts": {"HSE06": 3, "r²SCAN": 19}, "largest_force_ev_per_angstrom": 0.022, "relaxed_positions_of_atoms_that_moved_over_0.15_angstrom": {"O16": [10.86, 1.27, 0.56], "O23": [4.65, 5.65, 10.54], "O24": [4.69, 9.25, 6.2], "O25": [5.35, 8.27, 2.0], "O28": [7.12, 4.99, 1.8], "O34": [9.91, 8.36, 9.11], "O39": [7.45, 5.07, 9.92], "O41": [9.07, 8.29, 0.89], "O47": [8.33, 10.43, 2.58], "O49": [9.98, 6.14, 10.58], "O58": [6.76, 7.31, 11.19], "O70": [7.62, 6.91, 8.24], "Zr75": [7.2, 9.1, 1.46], "Zr81": [8.4, 7.28, 10.11], "Zr103": [7.01, 8.49, 7.04], "Ag109": [9.99, 9.8, -0.24]}}, {"charge": "+1", "unpaired_electrons": 0, "carriers": "on or beside the defect", "lowest_of_the_charges_tried_at_fermi_levels": "above 1.12 eV and below 3.96 eV", "formation_energy_in_r2scan_ev": -0.56, "correction_included_in_hse06_ev": 0.36, "bonds_of_the_added_Ag": "O at 2.25, O at 2.38, O at 2.39 Å", "unpaired_electrons_tried_in_either_method": [0, 2], "starts": {"HSE06": 1, "r²SCAN": 12}, "largest_force_ev_per_angstrom": 0.009, "relaxed_positions_of_atoms_that_moved_over_0.15_angstrom": {"Ag109": [9.92, 10.03, 0.12]}}, {"charge": "0", "unpaired_electrons": 1, "carriers": "on or beside the defect", "formation_energy_in_r2scan_ev": 2.72, "bonds_of_the_added_Ag": "O at 2.48, O at 2.52, Zr at 2.94 Å", "atoms_with_most_spin": [{"atom": "Ag109", "spin": 0.32}, {"atom": "Zr93", "spin": 0.17, "from_the_added_atom_angstrom": 2.9, "bonds": "O at 2.04, O at 2.04, O at 2.08, O at 2.17, O at 2.28, O at 2.31, Ag at 2.94 Å"}, {"atom": "Zr105", "spin": 0.1, "from_the_added_atom_angstrom": 3.1, "bonds": "O at 2.00, O at 2.03, O at 2.11, O at 2.20, O at 2.23, O at 2.30, O at 2.44 Å"}], "unpaired_electrons_tried_in_either_method": [1], "starts": {"HSE06": 1, "r²SCAN": 14}, "largest_force_ev_per_angstrom": 0.029, "relaxed_positions_of_atoms_that_moved_over_0.15_angstrom": {"O21": [1.19, 7.72, 10.58], "O28": [7.1, 5.08, 1.68], "O32": [7.79, -1.3, 10.46], "O41": [8.76, 7.97, 1.09], "Ag109": [10.0, 9.91, 0.19]}}, {"charge": "−1", "unpaired_electrons": 0, "carriers": "on or beside the defect", "lowest_of_the_charges_tried_at_fermi_levels": "above 3.96 eV", "formation_energy_in_r2scan_ev": 5.65, "correction_included_in_hse06_ev": -0.23, "bonds_of_the_added_Ag": "O at 2.56, Zr at 2.86, Zr at 2.91 Å", "unpaired_electrons_tried_in_either_method": [0], "starts": {"HSE06": 1, "r²SCAN": 12}, "largest_force_ev_per_angstrom": 0.048, "relaxed_positions_of_atoms_that_moved_over_0.15_angstrom": {"O16": [10.99, 1.6, 0.61], "O18": [6.7, 10.32, 8.05], "O21": [1.31, 7.65, 10.54], "O28": [6.99, 4.96, 1.63], "O32": [7.83, -1.32, 10.52], "O33": [5.81, 2.68, 0.63], "O41": [8.41, 7.6, 1.22], "O42": [7.54, 8.22, 3.57], "O43": [6.79, 9.64, 5.4], "O49": [9.96, 6.26, 10.56], "O55": [1.81, 5.39, 9.25], "O71": [0.64, 10.59, 9.07], "Zr94": [7.95, 6.24, 4.12], "Ag109": [10.05, 9.81, 0.23]}}]}